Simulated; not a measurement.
{"formula": "Ca9In3N2", "space_group": "P-3m1", "property": "band gap and magnetic moments under pressure", "method": {"name": "r²SCAN, from cells of slightly less and more volume with the shape and atoms relaxed, at 0 K", "program": "dft", "known_error": "In our tests of r²SCAN on nine mostly stiff crystals without moments, the gap's dE/d ln V was on average 1.0 eV from the measured one and its dE/dP 7 meV per GPa, though a soft crystal's error per GPa can be many times that, and those tests say nothing of a magnet's slopes."}, "notes": ["The remaining notes are on the crystal's structure and ground state.", "r²SCAN can choose the wrong magnetic order, or give one to a crystal that really has none."], "caution": "The crystal's structure or ground state is in some doubt; see the notes after the results.", "values": {"gap_slope_with_pressure_meV_per_GPa": null, "gap_slope_with_log_volume_eV": null, "least_direct_gap_slope_with_log_volume_eV": null, "log_moment_slope_with_log_volume": -0.03, "hydrostatic_bulk_modulus_GPa": 38.5}, "structure": {"cell": {"a": 7.056, "c": 8.683}, "sites": [["Ca", "3e", 0.5, 0, 0], ["Ca", "6i", 0.176, 0.824, 0.3195], ["In", "1a", 0, 0, 0], ["In", "2d", "1/3", "2/3", 0.6607], ["N", "2d", "1/3", "2/3", 0.1665]], "relaxed_in": "r²SCAN", "starting_structure": "a calculated one from the Alexandria database"}, "ground_state": {"method": "r²SCAN", "program": "dft", "energy_above_hull_meV_per_atom": 0, "band_gap_eV": 0.05, "magnetic_order": "antiferromagnetic"}, "notes_on_the_results": {"notes": ["With 1% less and more volume (steps of 0.01 in ln V), and the shape and atoms relaxed, in the same magnetic order, the pressure changes by +0.39 and −0.38 GPa, which is a bulk modulus of 38.5 GPa. Each 1% of volume changes a by 0.33% and c by 0.34%.", "The r²SCAN gap falls under 0.05 eV, which counts as none, when stretched, so no slope is given. From the squeezed cell to the stretched one, the conduction bands begin 0.054, 0.051 and 0.048 eV above the top of the valence bands.", "The integral of the spin density's size, which is 0.23 μB per atom, changes by +0.02% when squeezed and by −0.04% when stretched, so d ln m/d ln V is −0.03.", "The remaining notes are on the crystal's structure and ground state.", "In its magnetic order, a distortion strains the crystal by up to 2.9% and shifts atoms by up to 0.09 Å, which is averaged out in the structure that is given.", "In r²SCAN, a gap as narrow as this crystal's is often half the real one, or less."]}, "run_times": {"this_property": ["r²SCAN relaxation in a fixed cell, 7 runs (28 atoms, 60 k-points, spin-polarised): from 60 s (2 steps) to 1.8 min (3 steps) on 16 vCPUs (AMD EPYC), summing to 10 min.", "r²SCAN single point with band energies, 3 runs (28 atoms, 60 k-points, spin-polarised): from 68 s (bands at 53 k-points) to 91 s (bands at 78 k-points) on 16 vCPUs (AMD EPYC), summing to 3.9 min.", "Together these used 3.7 vCPU-hours."]}}